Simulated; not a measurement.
{"formula": "KNaMoO2F4", "space_group": "P4/nmm", "property": "electronic permittivity and Born charges", "method": {"name": "HSE06 perturbation theory, with the ions held, on the structure from r²SCAN", "program": "dft", "known_error": "In our tests of HSE06 on 19 crystals without moments, the electronic permittivity was typically 2% from the measured one, and at worst 35% too low."}, "notes": ["The indices and the reflectance, at normal incidence, hold well below the gap and above the vibrations, and the polarisability is by Clausius and Mossotti's relation. A single permittivity is a mean over directions, and the single index and the reflectance follow from the mean electronic permittivity. The principal indices are listed lowest first, and the birefringence is their spread.", "Tensors have x along a and y in the plane of a and b, and a Born tensor is that of the atom at its site's listed position, with a row for each direction of the field. An element's sites are numbered in the structure's order.", "The remaining notes are on the crystal's structure and ground state.", "The gap in r²SCAN is typically 20 to 30% too narrow, by our tests."], "caution": "Some of these results are doubtful; see the notes after them.", "values": {"electronic_permittivity": 2.23, "refractive_index": 1.49, "principal_refractive_indices": [1.441, 1.441, 1.591], "birefringence": 0.15, "reflectance_below_the_gap": 0.039, "electronic_polarisability_Å3_per_formula_unit": 10.2, "electronic_permittivity_tensor": [[2.08, 0, 0], [0, 2.08, 0], [0, 0, 2.53]], "born_charges_e": [{"site": "K", "mean": 1.13, "tensor": [[1.22, 0, 0], [0, 1.22, 0], [0, 0, 0.97]]}, {"site": "Na", "mean": 1.34, "tensor": [[1.25, 0, 0], [0, 1.25, 0], [0, 0, 1.52]]}, {"site": "Mo", "mean": 4.9, "tensor": [[4.69, 0, 0], [0, 4.69, 0], [0, 0, 5.32]]}, {"site": "O1", "mean": -1.46, "tensor": [[-0.77, 0, 0], [0, -0.77, 0], [0, 0, -2.85]]}, {"site": "O2", "mean": -1.67, "tensor": [[-1.14, 0, 0], [0, -1.14, 0], [0, 0, -2.72]]}, {"site": "F", "mean": -1.06, "tensor": [[-1.31, -0.67, 0.05], [-0.67, -1.31, 0.05], [0.05, 0.05, -0.56]]}]}, "structure": {"origin_choice": 2, "cell": {"a": 5.953, "c": 8.307}, "sites": [["K", "2a", 0.75, 0.25, 0], ["Na", "2c", 0.25, 0.25, 0.2755], ["Mo", "2c", 0.25, 0.25, 0.7593], ["O", "2c", 0.25, 0.25, 0.5489], ["O", "2c", 0.25, 0.25, 0.9789], ["F", "8j", 0.0206, 0.0206, 0.7673]], "relaxed_in": "r²SCAN", "starting_structure": "a calculated one from the Materials Project"}, "ground_state": {"method": "r²SCAN", "program": "dft", "energy_above_hull_meV_per_atom": 158, "magnetic_order": "none"}, "notes_on_the_results": {"notes": ["The structure's stability wasn't tested in HSE06. In r²SCAN a vibration at Γ is imaginary, at 102i cm⁻¹."]}, "run_times": {"this_property": ["HSE06 single point (18 atoms, 3×3×3 k-mesh): 21 s on 16 vCPUs (Intel Xeon).", "HSE06 DFPT permittivity and Born charges with their ground state (18 atoms, 3×3×3 k-mesh, further k-points of its own for the field's response): 57 s on 32 vCPUs (Intel Xeon).", "Together these used 36 vCPU-minutes."]}}